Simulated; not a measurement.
{"formula": "Rb2Pd4U6S17", "space_group": "P4/mnc", "property": "effective masses", "method": {"name": "r²SCAN without spin–orbit coupling or phonons, as the bare bands' conductivity masses, averaged over each edge's carriers at 300 K", "program": "The DFT code and BoltzTraP2 26.3.1"}, "notes": ["A carrier's mass is the harmonic mean over directions.", "The distance to the next band is the least at one k-point, among the states within 0.1 eV of the edge.", "A density-of-states mass is that of one band with both spins which would hold as many carriers.", "The moments are held in their order, which a real crystal may have lost at 300 K. Another order, even of nearly the same energy, can halve or double a heavy mass.", "In reality an actinide's 5f bands are much changed by spin–orbit coupling and by correlation, which are left out, so the figures for any edge that is made of them are only a rough guide.", "The remaining notes are on the crystal's structure and ground state.", "A partly filled 5f shell has several states in r²SCAN, and a calculation can end in one that is up to 0.1 eV per atom above the lowest, with another gap and another ranking of the magnetic orders.", "The ground state's moments on uranium are the spins alone, without the orbital moments that spin–orbit coupling brings. The real moments on uranium, and their order, may be quite different, or they may vanish.", "r²SCAN puts the filled 5f levels of uranium too high and the empty ones too low, so the real gap may be much wider than r²SCAN's.", "r²SCAN can choose the wrong magnetic order, or give one to a crystal that really has none."], "caution": "Some of these results are doubtful; see the notes after them.", "values": {"electron_mass_mₑ": 3.5, "electron_masses_by_direction_mₑ": {"in the ab plane": 3.1, "along c": 4.6}, "electron_density_of_states_mass_mₑ": 3.0, "effective_density_of_conduction_states_at_300_K_per_cm3": 1.3e+20, "conduction_bottom_at": "M", "distance_to_the_next_conduction_band_of_its_spin_eV": 0.0, "distance_to_the_conduction_bottom_of_the_other_spin_eV": 0.38, "hole_mass_mₑ": 3.0, "hole_density_of_states_mass_mₑ": 1.5, "effective_density_of_valence_states_at_300_K_per_cm3": 4.7e+19, "valence_top_at": "Γ", "distance_to_the_next_valence_band_of_its_spin_eV": 0.0, "distance_to_the_valence_top_of_the_other_spin_eV": 0.87}, "structure": {"cell": {"a": 10.39, "c": 12.869}, "sites": [["Rb", "4e", 0, 0, 0.283], ["Pd", "8h", 0.1452, 0.4307, 0], ["U", "4d", 0, 0.5, 0.25], ["U", "8h", 0.1204, 0.7584, 0], ["S", "2a", 0, 0, 0], ["S", "16i", 0.0761, 0.7079, 0.3698], ["S", "16i", 0.09, 0.2789, 0.1306]], "relaxed_in": "r²SCAN", "starting_structure": "a calculated one from the Materials Project"}, "ground_state": {"method": "r²SCAN", "program": "dft", "energy_above_hull_meV_per_atom": 0, "magnetic_order": "ferromagnetic"}, "notes_on_the_results": {"notes": ["Two bands of one spin meet at the conduction bottom, to within 5 meV.", "The gap of these bands, 0.23 eV, is well under HSE06's, 1.69, so their edges may be other states than the real ones, or have other shapes.", "The remaining notes are on the crystal's structure and ground state.", "The ground state's band edges weren't searched for again with spin–orbit coupling, so its gap with that may be too wide."], "on_the_method": {"known_error": "We have no test on magnets or on bands as narrow as its electrons' and holes', whose masses depend strongly on the functional, and whose real carriers often hop as small polarons."}}, "run_times": {"this_property": ["r²SCAN single point with band energies, 12 runs (58 atoms, 36 k-points, spin-polarised): from 62 s (bands at 1 k-point) to 11 min (bands at 108 k-points) on 16 vCPUs, summing to 76 min.", "BoltzTraP2, band interpolation and Boltzmann transport (58 atoms, 39 bands, 216 irreducible k-points): 7 s on 4 vCPUs (AMD EPYC).", "Together these used 20 vCPU-hours."]}}